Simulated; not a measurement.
{"formula": "CH3N4NaO2", "space_group": "P2_1/c", "property": "refractive index and optical absorption", "method": {"name": "r²SCAN+rVV10 by independent particles, moved to HSE06's gap, without excitons, local fields, phonons or spin–orbit coupling", "program": "dft", "known_error": "In our tests on 54 crystals with direct gaps over 1.2 eV, it missed the refractive index measured below the gap by 3% on average, while Abbe numbers were about a quarter too high, and absorption near the edge was often only half the measured."}, "notes": ["Local fields, which are strong in a molecule or a molecular ion, would lower the index most along its bonds, and can halve the birefringence, though they hardly changed a carbonate's.", "The remaining notes are on the crystal's structure and ground state.", "The gap in r²SCAN+rVV10 is typically 20 to 30% too narrow, by our tests."], "caution": "The crystal's structure or ground state is in some doubt; see the notes after the results.", "structure": {"cell": {"a": 3.433, "b": 15.153, "c": 8.569, "beta": 107.64}, "sites": [["Na", "4e", 0.1402, 0.0735, 0.3713], ["C", "4e", 0.0534, 0.6364, 0.8155], ["O", "4e", 0.2093, 0.581, 0.9263], ["O", "4e", 0.4753, 0.0487, 0.1744], ["N", "4e", 0.0975, 0.2364, 0.3163], ["N", "4e", 0.1268, 0.7251, 0.8225], ["N", "4e", 0.2243, 0.1224, 0.8333], ["N", "4e", 0.3043, 0.2013, 0.9068], ["H", "4e", 0.3264, 0.7392, 0.4176], ["H", "4e", 0.3611, 0.0718, 0.0644], ["H", "4e", 0.5333, 0.5137, 0.6586]], "relaxed_in": "r²SCAN+rVV10", "starting_structure": "a measured one from the Crystallography Open Database"}, "values": {"refractive_index_at_long_wavelengths": 1.63, "electronic_permittivity": 2.67, "refractive_index_at_589_nm": 1.66, "refractive_index_at_589_nm_by_polarisation": {"at 24° from a": 1.45, "at 42° from c": 1.74, "along b": 1.76}, "birefringence_at_long_wavelengths": 0.288, "birefringence_at_589_nm": 0.309, "abbe_number": 40, "onset_of_direct_absorption_at_1_per_μm_eV": 5.29, "onset_above_band_gap_eV": 0.0, "onset_of_direct_absorption_at_10_per_μm_eV": 5.36, "direct_absorption_at_589_nm_per_μm": 0, "efficiency_of_an_ideal_solar_cell_0.5_μm_thick_by_direct_absorption_percent": 0.0}, "ground_state": {"method": "r²SCAN+rVV10", "program": "dft", "energy_above_hull_meV_per_atom": 175, "magnetic_order": "none"}, "notes_on_the_results": {"notes": ["Every transition is moved up by 1.07 eV, which makes the least direct gap 5.29 eV, as in HSE06. That is also its band gap.", "The transition across r²SCAN+rVV10's least direct gap, at Γ, is weak: its Kane energy 2|p|²/m is 0.24 eV, as a mean over polarisations. Several states lie at each end, and the Kane energy is summed over those at one end. The first transition at that point whose mean Kane energy is 1 eV or more lies 0.49 eV higher. But absorption is strong just above that gap, so the transition across the least direct gap doesn't describe the edge.", "Some polarisation reaches 1 per μm at 5.29 eV, and at 5.61 eV all of them do, a spread of 0.32 eV. The first polarisation lies along b and the last at 29° from c, 90° apart.", "Up to 12 eV, the mean ε₂, smoothed, has peaks of 2.7 at 5.8 eV, 4.5 at 7.9 eV and 2.8 at 9.8 eV.", "The onsets share the error of HSE06's gap. In our tests on crystals other than halides to which it gave 4 to 6 eV, HSE06 missed 14 measured band gaps by 0.4 eV on average, nearly always too narrow, and 28 edges of absorption by as much, either way.", "The remaining notes are on the crystal's structure and ground state.", "Its volume ends 5% smaller than in the measured structure from which it began."]}, "run_times": {"this_property": ["HSE06 single point with band energies (44 atoms, 12 k-points, bands at 6 k-points): 36 s on 16 vCPUs (AMD EPYC).", "r²SCAN+rVV10 single point with independent-particle optics, 2 runs (44 atoms, 48 k-points): 23 s (1 k-point for the optics, 66 empty bands) and 5.2 min (105 empty bands) on 16 vCPUs (AMD EPYC).", "Together these used 99 vCPU-minutes."]}}